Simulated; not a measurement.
{"formula": "Fr2LiSbBr6", "space_group": "Fm-3m", "property": "spin–orbit splittings at the band edges", "method": {"name": "r²SCAN with spin–orbit coupling", "program": "dft", "known_error": "In our tests on 11 semiconductors with no atom heavier than tellurium, r²SCAN's split-off energies were typically 5% under the measured ones (in Carrier and Wei, arXiv:cond-mat/0403409), while its gaps are usually too narrow, and its spin splittings have had only one test against measurement (Sakano et al., arXiv:1205.3005)."}, "notes": ["The bands, and so the gap, were made self-consistent with spin–orbit coupling, with no atom moved.", "The crystal has an inversion, which with time reversal keeps every level twofold, so no band's spins are split.", "The remaining notes are on the crystal's structure and ground state.", "Nearly all the compounds of Fr from which the hull is built are copies of like elements' compounds, so a missing competing phase is likelier than usual.", "The gap of a halide in r²SCAN+rVV10 is typically 25 to 35% too narrow, by our tests."], "values": {"r²SCAN_gap_without_the_coupling_eV": 2.62, "r²SCAN_gap_with_the_coupling_eV": 2.55, "valence_top_at": "X", "conduction_bottom_at": "L", "valence_spin_splitting_meV": 0, "valence_spin_splitting_coefficient_α_eV_Å": 0, "conduction_spin_splitting_meV": 0, "conduction_spin_splitting_coefficient_α_eV_Å": 0}, "structure": {"cell": {"a": 11.047}, "sites": [["Fr", "8c", 0.25, 0.25, 0.25], ["Li", "4a", 0, 0, 0], ["Sb", "4b", 0.5, 0.5, 0.5], ["Br", "24e", 0.2471, 0, 0]], "relaxed_in": "r²SCAN+rVV10", "starting_structure": "a guess, made by putting other elements into another crystal's structure, with its cell estimated from like compounds, by learned potentials and a fit to DFT's volumes"}, "ground_state": {"method": "r²SCAN+rVV10", "program": "dft", "energy_above_hull_meV_per_atom": 8, "magnetic_order": "none"}, "notes_on_the_results": {"notes": ["Without the coupling, neither edge is a threefold level that lies clear of the other bands, so no split-off energy is given."]}, "run_times": {"this_property": ["r²SCAN single point, 2 runs (10 atoms): 4 s (3×3×3 k-mesh) and 8 s (5×5×5 k-mesh) on 4 vCPUs.", "r²SCAN single point with band energies, 2 runs (10 atoms, 3×3×3 k-mesh): 8 s (bands at 22 k-points) and 9 s (bands at 6 k-points) on 4 vCPUs.", "r²SCAN+SOC single point with band energies (10 atoms, 3×3×3 k-mesh, with a search for the band edges over many further k-points): 74 s on 16 vCPUs (Intel Xeon).", "Together these used 22 vCPU-minutes."]}}